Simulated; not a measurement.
{"formula": "BN", "space_group": "P6_3/mmc", "property": "point defect", "of": {"defect": "N on B's site"}, "method": {"name": "HSE06 supercell at one k-point, with the atoms relaxed from where r²SCAN+rVV10 left them after a search in PBEsol, and corrected for its size, with r²SCAN+rVV10's changes of energy in a larger supercell of 200 atoms", "program": "VASP 6.6.1, with our DFT code for the band gap and the permittivities, and pydefect 0.10.1 for the correction", "known_error": "This sort of defect wasn't checked systematically, but donors' levels deeper than 0.1 eV were 0.3 eV from measured ones on average, and anion vacancies' 0.5 eV; those tests had no larger supercell and no relaxation in the hybrid."}, "notes": ["Charges from +2 to 0 were calculated, in a supercell of 96 atoms whose images lie 9.9 Å apart. There, at one mean-value k-point, away from Γ, VASP relaxed seven defect structures with PBEsol, and then, with r²SCAN+rVV10, the best at each charge that the defect held. A relaxation stops, often at its first step in the second functional, once it is predicted to gain under 4 meV more in the first or 8 meV in the second, and that gain is counted. One that runs out of steps may have up to 50 meV left. The size correction (after Kumagai and Oba) uses a static permittivity of 3.2 to 6.3 by axis.", "Only the nearest neighbours are listed, so longer bonds may be left out.", "The remaining notes are on the crystal's structure and ground state.", "The gap in r²SCAN+rVV10 is typically 20 to 30% too narrow, by our tests."], "caution": "Some of these results are doubtful; see the notes after them.", "values": {"host_band_gap_eV": 5.52, "stable_charges": [2, 1, 0], "further_charges_may_be_stable": true, "transition_levels": [{"charges": "+2/+1", "above_valence_band_eV": 0.05, "below_conduction_band_eV": 5.46}, {"charges": "+1/0", "above_valence_band_eV": 1.91, "below_conduction_band_eV": 3.61}], "capture_of_a_carrier": {"charge_before": 1, "captures": "electron", "zero_phonon_line_eV": 3.61, "relaxation_energy_eV": 0.83, "mean_phonon_energy_meV": 96, "huang_rhys_factor": 8.6, "classical_barrier_to_nonradiative_capture_eV": 2.35, "emission_peak_if_radiative_eV": 2.78, "emission_width_at_300_K_eV": 0.68}}, "structure": {"cell": {"a": 2.501, "c": 6.526}, "sites": [["B", "2c", "1/3", "2/3", 0.25], ["N", "2d", "1/3", "2/3", 0.75]], "relaxed_in": "r²SCAN+rVV10", "starting_structure": "a measured one from the Crystallography Open Database"}, "ground_state": {"method": "r²SCAN+rVV10", "program": "our DFT code", "energy_above_hull_meV_per_atom": 0, "magnetic_order": "none"}, "notes_on_the_results": {"notes": ["VASP then relaxed the perfect cell and three of the defect's structures in HSE06, on the same lattice but without dispersion forces. The perfect cell's atoms hardly moved. The valence-band top is the perfect cell's highest level, moved by r²SCAN's step from its k-point to the true top, and the gap of 5.5 eV is HSE06's by our DFT code.", "With r²SCAN+rVV10, VASP also relaxed the states that are stable or nearly so in a larger supercell, of 200 atoms whose images lie 12.5 Å apart, and corrected them likewise. That changed their energies by +0.20 eV at +2, +0.07 eV at +1 and −0.01 eV at 0. HSE06 wasn't run in that cell, and its energies at those charges are given the same changes. A still larger cell might move a level by up to as much again, either way.", "As the Fermi level rises through the gap, the defect's charge goes from +2 to +1, then 0. (+2/+1) lies 0.05 eV above the valence-band top and 5.46 eV below the conduction-band bottom. (+1/0) lies 1.91 eV above the valence-band top and 3.61 eV below the conduction-band bottom. No negative state was found to be stable in the gap.", "Counting from the valence-band top, the study from r²SCAN+rVV10's energies, in the same gap, has (+2/+1) at 0.23 eV; (+1/0) at 1.89 eV.", "At a charge of +2, it has 3 N at 1.33 Å, where B had 3 N at 1.44 Å. At a charge of +1, with one unpaired electron and 57% of the atoms' spin on one N, it has 3 N at 1.38 Å, where B had 3 N at 1.44 Å. At a charge of 0, it has 3 N at 1.46 Å, where B had 3 N at 1.44 Å, and lies 0.4 Å off the site.", "The defect's own relaxation in HSE06 gained 0.02 eV at +2, 0.01 eV at +1 and 0.01 eV at 0.", "At a charge of +1 the defect can capture an electron from the conduction-band bottom, which frees 3.61 eV. The atoms then move, by 1.7 amu^½ Å in mass-weighted distance, and give 0.83 eV to phonons, so the emission peaks at 2.78 eV. Of that relaxation, 0.13 eV is the correction for the cell's size, mostly for the ions' polarisation beyond it. The motion and its forces are only those within the cell. By the forces that set off that motion, the phonons' mean energy is 96 meV, and so the Huang–Rhys factor is 8.6. That makes the band 0.66 eV wide at half its height in the cold, and 0.68 eV at 300 K. The two states' parabolas cross 2.3 eV up, which is the classical barrier to capture without light. Any error in HSE06's gap passes into these energies. Stiff modes rule the phonons' mean energy, so the Huang–Rhys factor is a lower bound. In our one test, HSE06 put the emission of C in GaN 0.6 eV too low.", "No run was made at a negative charge, since the search stops where PBEsol shows no level of the defect's own for more electrons, so such a state isn't ruled out. That near the valence-band top, and at so high a charge, (+2/+1) may not lie in the gap at all, given the error of the correction for the cell's size.", "HSE06 often makes so wide a gap too narrow, by a few tenths of an eV or, in the widest, by over 2 eV, so levels may lie further from one edge or both than is given, and one just inside the true gap may be missed."]}, "run_times": {"this_property": ["Our DFT code, r²SCAN single point, 2 runs (4 atoms): 3 s (324 k-points) and 7 s (1,350 k-points) on 4 vCPUs.", "Our DFT code, r²SCAN single point with band energies, 4 runs (4 atoms): from 2 s (720 k-points, bands at 4 k-points) to 4 s (324 k-points, bands at 140 k-points) on 4 vCPUs, summing to 12 s.", "Our DFT code, HSE06 single point with band energies (4 atoms, 192 k-points, bands at 6 k-points): 12 s on 16 vCPUs (AMD EPYC).", "Our DFT code, r²SCAN DFPT Γ-point phonons, permittivity and Born charges with their ground state (4 atoms, 324 k-points, 324-point k-mesh for the density and further k-points of its own for the field's response): 8 s on 4 vCPUs (Intel Xeon 6975P-C).", "pydefect, finite-size charge corrections, 11 runs: 2 to 3 s each on 4 vCPUs, summing to 27 s.", "Its runs, timed or not, include those on the perfect crystal, and the semilocal search for the defect's structures."]}}